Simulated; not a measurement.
{"formula": "Pd8SnAs2", "space_group": "P-1", "property": "plasma frequency and Fermi velocity", "method": {"name": "r²SCAN", "program": "The DFT code and BoltzTraP2 26.3.1", "known_error": "In our tests on 28 metals, its plasma frequencies missed the measured ones by 13% in the median and were mostly too high, most of all in the magnets Fe and FeSn, at 1.7 and 2.6 times the measured."}, "notes": ["BoltzTraP2 interpolated the bands from 5279 irreducible k-points. The sums over the Fermi surface are at 300 K, without spin–orbit coupling. The plasma frequency is Drude's, unscreened. All electrons are taken to have one mean free path λ, which isn't calculated. Correlations that make electrons heavier are left out."], "structure": {"cell": {"a": 4.803, "b": 5.724, "c": 7.257, "alpha": 111.67, "beta": 104.47, "gamma": 97.05}, "sites": [["Pd", "2i", 0.1448, 0.8921, 0.3518], ["Pd", "2i", 0.2008, 0.4194, 0.382], ["Pd", "2i", 0.2452, 0.5912, 0.9599], ["Pd", "2i", 0.3846, 0.9089, 0.7667], ["Sn", "1a", 0, 0, 0], ["As", "2i", 0.4008, 0.3068, 0.6801]], "relaxed_in": "r²SCAN", "starting_structure": "a calculated one from the Alexandria database"}, "values": {"plasma_frequency_eV": 3.64, "rms_fermi_velocity_1e5_m_per_s": 4.79, "resistivity_times_mean_free_path_1e-16_ohm_m2": 19.1, "lowest_plasma_frequency_eV": 3.03, "highest_plasma_frequency_eV": 4.06, "resistivity_times_mean_free_path_along_best_axis_1e-16_ohm_m2": 16.6, "resistivity_times_mean_free_path_along_worst_axis_1e-16_ohm_m2": 25.0}, "ground_state": {"method": "r²SCAN", "program": "dft", "energy_above_hull_meV_per_atom": 20, "magnetic_order": "none"}, "notes_on_the_results": {"notes": ["The plasma frequency is 4.06 eV at 17° from a, 3.76 at 21° from the normal to the ac plane and 3.03 at 15° from [1−11], with a root mean square of 3.64. On their own k-mesh, these sums have 0.35 states per eV and atom at the Fermi level.", "The resistivity times λ is 16.6 × 10⁻¹⁶ Ω m² at 18° from a, 17.7 at 21° from the normal to the ac plane and 25.0 at 17° from [1−11], with a harmonic mean of 19.1."]}, "run_times": {"this_property": ["r²SCAN single point with band energies, 13 runs (11 atoms, 280 k-points): from 23 s (bands at 244 k-points) to 37 s (bands at 879 k-points) on 16 vCPUs (AMD EPYC), summing to 6.5 min.", "BoltzTraP2, band interpolation and Boltzmann transport, 3 runs (11 atoms, 6 bands): from 4 s (244 irreducible k-points) to 13 s (1,826 irreducible k-points) on 4 vCPUs (Intel Xeon), summing to 21 s.", "BoltzTraP2, band interpolation and Boltzmann transport (11 atoms, 6 bands, 5,279 irreducible k-points): 66 s on 32 vCPUs (AMD EPYC).", "Together these used 2.3 vCPU-hours."]}}